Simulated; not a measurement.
{"formula": "CsBr", "space_group": "Pm-3m", "property": "the optical frequencies, with the atoms that move in each", "method": {"name": "lattice dynamics at Γ, starting from the crystal as relaxed in r²SCAN+rVV10", "program": "our DFT code", "run_in": "r²SCAN+rVV10", "as_run": ["Our DFT code calculated the vibrations at Γ from displacements in r²SCAN+rVV10, for the relaxed crystal."], "in_general": "The harmonic frequencies at the zone centre of the primitive cell are calculated in the ground state's own method and magnetic order, for a metal or an insulator. They leave out the longitudinal shift, anharmonicity and the rest of the zone, so they can't show that a crystal is stable. Against 15 or more crystals' measurements, r²SCAN's and HSE06's highest frequency was typically 2 or 3% off, more if soft. Our DFT code gives the force constants, or VASP the forces on displaced atoms, from which our own scripts take them. The scripts impose the crystal's symmetry and the acoustic sum rule, and find the modes."}, "notes": ["Our DFT code calculated the vibrations at Γ from displacements in r²SCAN+rVV10, for the relaxed crystal."], "values": {"lowest_optical_vibration_at_Γ_in_cm⁻¹": 78, "highest_vibration_at_Γ_without_the_longitudinal_shift_in_cm⁻¹": 78}, "structure": {"cell": {"a": 4.261}, "sites": [["Cs", "1a", 0, 0, 0], ["Br", "1b", 0.5, 0.5, 0.5]], "relaxed_in": "r²SCAN+rVV10", "starting_structure": "a measured one from the Crystallography Open Database"}, "notes_on_the_results": {"notes": ["Optical vibrations at Γ in cm⁻¹: 78 (×3). Its kinetic energy is 62% Br and 38% Cs. In a polar crystal these are the transverse frequencies.", "Each element's frequency in cm⁻¹, if one of its atoms moved in every primitive cell, all in step, with the other atoms held, as a root mean square over sites and directions: Cs 48 and Br 62. The root mean square of all the frequencies at Γ, with the three acoustic ones as zero, is 55 cm⁻¹."]}, "run_times": {"this_calculation": ["Our DFT code, r²SCAN+rVV10 finite-difference Γ-point phonons with their ground state (2 atoms, 108 k-points): 14 s on 4 vCPUs (Intel Xeon)."]}}